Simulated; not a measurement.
{"formula": "GdCuO2", "space_group": "R-3m", "property": "orbital make-up of the electronic states", "method": {"name": "r²SCAN, with Löwdin's projections of the states", "program": "our DFT code", "known_error": "In our tests on 61 crystals, our DFT code and VASP agreed within 0.05 eV on a centre and 1 point on a share nine times in ten, but another choice of orbitals often changes a share by 10 to 60% of itself, and typically moves a centre by 0.1 eV, or by 0.3 for an early metal's d and 0.7 for a metal's p."}, "notes": ["Our DFT code projects the states on free atoms' orbitals, made orthogonal by Löwdin's method, and our own script averages over energy, so counts and shares are approximate.", "A shell's centre is the mean energy of the middle 80% of its filled states, over all its element's atoms, and its marks are the means around their 10% and 90% points. Its count includes its share of the bonds, so a formally empty shell has one too.", "What a shell has below the lowest energy that is counted, as in the 2s bands of N, O and F, is left out, so its count can be short.", "r²SCAN puts Gd's filled 4f states about 3 eV too high, and its empty ones too low.", "Energies are from the valence-band top, and states are counted down to −12 eV. A shell may have gaps between its marks, so its centre is a mean and needn't be a level. Weight in a distant band can pull a mark far out, and the centre too.", "The shares of the highest filled and the lowest empty state are means over any states that are degenerate with them. Those within 0.3 eV can differ, since a flatter band nearby can outweigh that state.", "The rest of the states lies in shells that aren't named, such as most elements' outer s, or in no orbital, as between the atoms. Most metals' empty p shells aren't projected on, so their neighbours' counts and shares take in part of that weight.", "The d shell of Gd is wide enough to take in part of the neighbours' states, so its weight in the filled states can be too high.", "These states are calculated without spin–orbit coupling, which would split Gd 4f.", "The remaining notes are on the crystal's structure and ground state.", "r²SCAN binds monovalent Cu in oxides too weakly against divalent Cu and the metal, by about 0.1 eV for each Cu atom in our test against measurement. So it makes Cu₂O unstable against CuO and Cu, though the real one is stable.", "The gap in r²SCAN is typically 20 to 30% too narrow, by our tests.", "r²SCAN can choose the wrong magnetic order, or give one to a crystal that really has none."], "values": {"filled_shells": {"Gd 5d": {"electrons_per_atom": 1.2, "centre_eV": -3.61, "lower_mark_eV": -5.1, "upper_mark_eV": -0.8}, "Gd 4f": {"electrons_per_atom": 7.1, "centre_eV": -3.29, "lower_mark_eV": -3.8, "upper_mark_eV": -2.6}, "Cu 3d": {"electrons_per_atom": 9.6, "centre_eV": -0.98, "lower_mark_eV": -3.3, "upper_mark_eV": -0.2}, "O 2p": {"electrons_per_atom": 5.0, "centre_eV": -3.5, "lower_mark_eV": -4.9, "upper_mark_eV": -1.2}}, "shares_within_0.3_eV_of_the_valence_band_top_percent": {"Cu 3d": 67, "O 2p": 23, "Gd 5d": 2, "Gd 4f": 1, "the rest": 7}, "shares_within_0.3_eV_of_the_conduction_band_bottom_percent": {"Gd 5d": 40, "Gd 4f": 11, "O 2p": 8, "Cu 3d": 4, "the rest": 37}, "shares_of_the_highest_filled_state_percent": {"Cu 3d": 66, "O 2p": 17, "Gd 4f": 1, "the rest": 16}, "shares_of_the_lowest_empty_state_percent": {"Gd 5d": 58, "O 2p": 9, "the rest": 33}}, "structure": {"cell": {"a": 3.612, "c": 16.998}, "sites": [["Gd", "3a", 0, 0, 0], ["Cu", "3b", 0, 0, 0.5], ["O", "6c", 0, 0, 0.3939]], "relaxed_in": "r²SCAN", "starting_structure": "a calculated one, made by putting other elements into a structure from the Materials Project or the Crystallography Open Database and relaxing it with the learned potential PET-OMat"}, "ground_state": {"method": "r²SCAN", "program": "our DFT code", "energy_above_hull_meV_per_atom": 22, "magnetic_order": "antiferromagnetic"}, "run_times": {"this_property": ["Our DFT code, r²SCAN single point with density of states (8 atoms, 196 k-points, 2,304-point k-mesh for the density of states, spin-polarised): 51 s on 16 vCPUs (AMD EPYC)."]}}